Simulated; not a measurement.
{"step": "2 NH2* → NH3* + NH*", "face": "Mo(321)", "about": "Part of a network of reactions for the thermal atomic layer deposition of Mo on itself. The slab was cut from the crystal at rev-vdW-DF2's lattice (a = 3.149 Å), and is 8.2 Å thick, with its lowest 45% of atoms held. It has narrow (110) terraces, between close-packed steps. In rev-vdW-DF2's tests of this slab with Cl, CO and an adatom, a finer k-mesh than the energies' moved an energy of adsorption by up to 0.02 eV (0.9%), a wider cell (where the site was the same) by 0.010 eV (0.5%), and more held layers by 0.007 eV (0.4%), where the percentages are of those energies' mean size.", "method": "Plane-wave PAW DFT in our DFT code. rev-vdW-DF2 made the structures and vibrations, from starts that learned potentials proposed, and r²SCAN+rVV10, optB88-vdW and RPBE are single points on those structures. optB88-vdW is close kin to rev-vdW-DF2, so their agreement shows little, and RPBE has no dispersion, so it binds large fragments too weakly. A star marks what is adsorbed. Each fragment is alone in its cell on a clean face, where a film that grows is crowded and rough. Energies are electronic, with no zero-point energy unless they say so. The slab is Mo66, with its lowest 30 atoms held, in a cell of 1.11 nm² by 25 Å, with a dipole correction. Its k-mesh is 2×2 shifted for structures and 3×3 for energies, which are extrapolated from a Gaussian smearing of 0.2 eV. Each energy had a search for lower electronic states. rev-vdW-DF2's also tested for a magnet, and the other methods have spin only where it found one. Wavenumbers are with the slab held still, so by the reduced mass the stretch of a bond to one of its atoms is too low, by up to about half where that atom is much the lighter. Reactants and products are each at their lowest found, and apart, from runs that aren't among those timed here. Atoms count as bonded within 1.22 times the sum of their covalent radii plus 0.1 Å, and hollows of different stacking aren't told apart.", "search": "The learned potential PET-MAD began 18 scans and 40 guesses with the bonds half made, and refined the lowest, which it also tried at 24 other places. Another learned potential climbed from 32 copies of the lowest tops. DFT tried 4 of the lowest paths, and a lower one may exist. Moves between sites and conformers are taken to be faster than the step. One calculator jumped between all these structures, which is the likely cause of any warning on its trajectory's energy.", "known_errors": ["Against 15 barriers of small molecules on Ru, Rh, Ir and NiAl, derived from measurements (three are those of functionals that match molecular beams, one of them RPBE), the mean absolute error was 0.41 eV (46% of the mean size) in rev-vdW-DF2, 0.50 (55%) in r²SCAN+rVV10, 0.35 (39%) in optB88-vdW and 0.16 (18%) in RPBE. On average rev-vdW-DF2 put the 7 from the gas 0.56 eV (77%) too low, the 5 splittings on the surface 0.29 eV (31%) too low and the 3 recombinations 0.28 eV (22%) too high. In rev-vdW-DF2, 29 differences between them of over 0.2 eV (0.87 on average) were 58% off, and 86% had the right sign. So rev-vdW-DF2 missed our pass mark (0.2 eV and 25%, with differences under 50% off and 85% right in sign). RPBE met it. Trends between faces are barely tested. No measured case had a halogen, a precursor or a large ligand, or was on Mo or a silicide.", "A random 162 steps were searched again on PET-MAD alone, about three times as hard and from another seed. In rev-vdW-DF2 its top was over 0.1 eV lower (about 14% of a typical barrier) in 24, and that much higher in 11. Only 10 of the lower ones were converged saddles that lead to the products, and those were at most 0.5 eV lower.", "As a test of the program alone, VASP made r²SCAN+rVV10 single points on the same structures for 1099 steps of smaller fragments without spin. Its barriers differed from our DFT code's by a mean 0.004 eV (0.6% of their mean size), and by at most 0.03."], "outcome": "The top is a saddle that was converged on DFT's forces, with a negative curvature along its mode. DFT relaxations from its two sides gave the structures before and after it. Those could stop at 0.05 eV/Å, so either may be a shelf and no true minimum.", "top_above_the_reactants_eV": {"rev-vdW-DF2": 1.8, "r²SCAN+rVV10": 1.88, "optB88-vdW": 1.85, "RPBE": 1.84, "range": "0.08 eV, 4% of their mean size (0.08 eV without RPBE)"}, "reaction_energy_eV": {"rev-vdW-DF2": 0.9, "r²SCAN+rVV10": 0.99, "optB88-vdW": 0.93, "RPBE": 0.96, "range": "0.09 eV, 10% of their mean size (0.09 eV without RPBE)", "signs": "agree"}, "rates": {"about": "By transition-state theory, at kT/h over the highest in free energy of the top and the two sides, with no tunnelling, diffusion or count of equivalent paths. Where two fragments meet, a constant is per site, and is to be multiplied by both coverages. The adsorbate's atoms vibrate harmonically on a rigid slab, with imaginary modes and those under 50 cm⁻¹ raised to that, which understates the entropy of what is loosely bound.", "°C": [200, 300, 400], "forward": {"rev-vdW-DF2_zero_point_change_to_the_top_eV": -0.15, "rev-vdW-DF2_prefactor_over_the_top_at_300_°C_per_s": "8.9e+12", "log10_rate_constant_per_s": {"rev-vdW-DF2": [-4.7, -1.6, 0.6], "r²SCAN+rVV10": [-5.5, -2.2, 0.1], "optB88-vdW": [-5.2, -2.0, 0.2], "RPBE": [-5.1, -1.9, 0.4], "range": [0.8, 0.6, 0.5], "range_without_RPBE": [0.8, 0.6, 0.5]}}, "backward": {"rev-vdW-DF2_zero_point_change_to_the_top_eV": -0.14, "rev-vdW-DF2_prefactor_over_the_top_at_300_°C_per_s": "1.1e+12", "log10_rate_constant_per_s": {"rev-vdW-DF2": [3.9, 5.3, 6.4], "r²SCAN+rVV10": [4.1, 5.5, 6.5], "optB88-vdW": [3.7, 5.2, 6.2], "RPBE": [4.2, 5.6, 6.6], "range": [0.5, 0.4, 0.4], "range_without_RPBE": [0.4, 0.3, 0.3]}}}, "in_rev-vdW-DF2": {"apart": {"NH2*": "N to 2 Mo", "NH3*": "N to 1 Mo", "NH*": "N to 3 Mo"}, "along_the_path": {"before": {"eV_against_the_top_on_the_structures_mesh": -1.63, "parting_N1–H2_Å": 1.03, "forming_H2–N4_Å": 3.21, "bonded": "N to 2 Mo (×2)"}, "top": {"eV_against_the_top_on_the_structures_mesh": 0.0, "parting_N1–H2_Å": 1.42, "forming_H2–N4_Å": 1.33, "bonded": "N to 2 Mo (×2); H to 1 Mo"}, "after": {"eV_against_the_top_on_the_structures_mesh": -0.67, "parting_N1–H2_Å": 3.14, "forming_H2–N4_Å": 1.02, "bonded": "N to 2 Mo; N to 1 Mo"}}, "at_the_top": {"bonds_to_the_slab_Å": {"N1–Mo(s)": [2.04, 2.1], "H2–Mo(s)": [1.99], "N4–Mo(s)": [2.31, 2.31]}, "own_bonds_Å": {"N1–H3": 1.03, "H2–N4": 1.33, "N4–H5": 1.03, "N4–H6": 1.03}, "bader_charge_e": -0.96, "bader_charges_e": {"N1": -1.27, "H2": 0.41, "H3": 0.35, "N4": -1.19, "H5": 0.37, "H6": 0.38}, "work_function_eV": {"clean": 4.45, "with_it": 3.85}, "d_band_centre_of_the_bonded_atoms_when_clean_eV": -0.15, "largest_move_of_a_slab_atom_Å": 0.19, "wavenumbers_cm-1": "1438i 97 162 268 359 422 464 535 570 634 734 835 1342 1473 1638 3328 3329 3419", "structure_Å": "N1 0.00 0.00 1.69; H2 1.21 -0.68 1.99; H3 -0.53 -0.26 2.54; N4 2.18 -1.58 1.88; H5 1.97 -2.21 2.66; H6 3.02 -1.04 2.09; Mo(s) -1.07 0.83 0.17; Mo(s) 0.80 -1.09 0.08; Mo(s) 2.82 -2.88 0.08"}}, "run_times": ["a search for a fragment's poses with the learned potential PET-MAD (69 atoms): 84 s on 16 vCPUs (AMD EPYC).", "a search for a step's saddles with the learned potential PET-MAD (72 atoms): 496 s on 16 vCPUs (AMD EPYC 9755).", "rev-vdW-DF2 search for a saddle and its ends in our DFT code, with the learned potential PET-MAD choosing the steps, 2 runs (72 atoms): 917 to 1,495 s each on 16 vCPUs (AMD EPYC 9755).", "rev-vdW-DF2 relaxation of a slab in our DFT code (66 atoms): 29 s on 16 vCPUs (AMD EPYC).", "rev-vdW-DF2 single point on a slab in our DFT code, with a search for lower electronic states, 3 runs (66 to 72 atoms): 16 to 595 s each on 16 vCPUs (AMD EPYC, AMD EPYC 9755).", "r²SCAN+rVV10 single point on a slab in our DFT code, with a search for lower electronic states, 2 runs (66 to 72 atoms): 117 to 350 s each on 16 vCPUs (AMD EPYC, AMD EPYC 9755).", "optB88-vdW single point on a slab in our DFT code, with a search for lower electronic states, 2 runs (66 to 72 atoms): 36 to 110 s each on 16 vCPUs (AMD EPYC, AMD EPYC 9755).", "RPBE single point on a slab in our DFT code, with a search for lower electronic states, 2 runs (66 to 72 atoms): 34 to 99 s each on 16 vCPUs (AMD EPYC, AMD EPYC 9755).", "searches for saddles and their ends with a learned potential, and not DFT (72 atoms): 18 s on one shared H100.", "rev-vdW-DF2 force constants of an adsorbate by finite differences in our DFT code (72 atoms): 1,181 s on 16 vCPUs (AMD EPYC 9755)."]}